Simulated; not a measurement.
{"formula": "RbPuTiCl6", "space_group": "C2/c", "property": "effective masses", "method": {"name": "r²SCAN+U+rVV10 without spin–orbit coupling or phonons, as the bare bands' conductivity masses, averaged over each edge's carriers at 300 K", "program": "The DFT code and BoltzTraP2 26.3.1"}, "notes": ["A carrier's mass is the harmonic mean over directions.", "The distance to the next band is the least at one k-point, among the states within 0.1 eV of the edge.", "A density-of-states mass is that of one band with both spins which would hold as many carriers.", "The moments are held in their order, which a real crystal may have lost at 300 K. Another order, even of nearly the same energy, can halve or double a heavy mass.", "Values are capped at 50 mₑ. A heavier mass is only rough, and the interpolation's noise can make it far too light.", "These masses can depend strongly on the U, and with the same U two codes differed by a quarter in one of our tests. Real carriers in such a crystal may hop as small polarons, which are left out.", "In reality an actinide's 5f bands are much changed by spin–orbit coupling and by correlation, which are left out, so the figures for any edge that is made of them are only a rough guide.", "The remaining notes are on the crystal's structure and ground state.", "A partly filled 5f shell has several states in r²SCAN, and a calculation can end in one that is up to 0.1 eV per atom above the lowest, with another gap and another ranking of the magnetic orders.", "r²SCAN puts the filled 5f levels of plutonium too high and the empty ones too low, so the real gap may be much wider than r²SCAN's, as it was by 1.5 to 2 eV in our tests of three dioxides.", "r²SCAN+U+rVV10 can choose the wrong magnetic order, or give one to a crystal that really has none.", "With a U, an order of the d orbitals can distort a crystal far more than it really does."], "caution": "Some of these results are doubtful; see the notes after them.", "values": {"electron_mass_mₑ": "over 50", "electron_masses_by_direction_mₑ": {"along b": "over 50", "along a": "over 50", "along c": "over 50"}, "electron_density_of_states_mass_mₑ": 13, "effective_density_of_conduction_states_at_300_K_per_cm3": 1.2e+21, "conduction_bottom_at": "Γ", "distance_to_the_next_conduction_band_of_its_spin_eV": 0.0, "distance_to_the_conduction_bottom_of_the_other_spin_eV": 1.71, "hole_mass_mₑ": 31, "hole_masses_by_direction_mₑ": {"along b": 18, "along a": 28, "along c": "over 50"}, "hole_density_of_states_mass_mₑ": 8.3, "effective_density_of_valence_states_at_300_K_per_cm3": 6e+20, "valence_top_at": "Γ", "distance_to_the_next_valence_band_of_its_spin_eV": 0.0, "distance_to_the_valence_top_of_the_other_spin_eV": "over 3"}, "structure": {"cell": {"a": 6.945, "b": 11.596, "c": 14.185, "beta": 90.42}, "sites": [["Rb", "4a", 0, 0, 0], ["Pu", "4e", 0, 0.3349, 0.25], ["Ti", "4e", 0, 0.6646, 0.25], ["Cl", "8f", 0.1304, 0.4893, 0.8607], ["Cl", "8f", 0.1699, 0.1836, 0.8517], ["Cl", "8f", 0.2055, 0.178, 0.3561]], "relaxed_in": "r²SCAN+U+rVV10 (U = 1.4 eV on Ti)", "starting_structure": "a calculated one from the Alexandria database"}, "ground_state": {"method": "r²SCAN+U+rVV10", "program": "dft", "energy_above_hull_meV_per_atom": 52, "magnetic_order": "ferromagnetic", "kind_of_order_is_decided_in_this_method": false}, "notes_on_the_results": {"notes": ["Electrons, whose edge lies at Γ: 57 mₑ along b, 83 along a and 1600 along c, with a harmonic mean of 99. Their density-of-states mass, that of one band with both spins which would hold as many carriers as all their valleys do, is 12.9 mₑ. At the edge's own wavevector, the next band of its spin lies 0.01 eV higher. Among the states within 0.1 eV of the edge, that vertical distance falls to zero. The other spin's edge lies about 1.71 eV higher.", "Holes, whose edge lies at Γ: 18.1 mₑ along b, 27.7 along a and 150 along c, with a harmonic mean of 30.6. Their density-of-states mass, that of one band with both spins which would hold as many carriers as all their valleys do, is 8.31 mₑ. At the edge's own wavevector, the next band of its spin lies 0.03 eV lower. Among the states within 0.1 eV of the edge, that vertical distance falls to zero. The other spin's edge lies about 3.21 eV lower.", "The gap of these bands, 0.75 eV, is well under HSE06's, 1.66, so their edges may be other states than the real ones, or have other shapes.", "The remaining notes are on the crystal's structure and ground state.", "The crystal's relaxation began in space group P-31c with 18 atoms in the primitive cell, and didn't keep that symmetry.", "The ground state's moments on plutonium are the spins alone, without the orbital moments that spin–orbit coupling brings. The real moments on plutonium, and their order, may be quite different, or they may vanish.", "The magnetic order is undecided, since the lowest states are too close to rank with confidence."], "on_the_method": {"known_error": "We have no test on magnets or on bands as narrow as its electrons' and holes', whose masses depend strongly on the functional and the U, and whose real carriers often hop as small polarons."}}, "run_times": {"this_property": ["r²SCAN+U+rVV10 single point with band energies, 4 runs (18 atoms, 64 k-points, spin-polarised): from 2.4 min (bands at 20 k-points) to 5.2 min (bands at 320 k-points) on 16 vCPUs (Intel Xeon), summing to 15 min.", "BoltzTraP2, band interpolation and Boltzmann transport (18 atoms, 12 bands, 34 irreducible k-points): 4 s on 4 vCPUs (Intel Xeon).", "Together these used 4.0 vCPU-hours."]}}